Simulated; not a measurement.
{"formula": "Tb3WB7", "space_group": "Cmcm", "property": "Seebeck coefficient against doping and temperature", "of": {"carriers": "holes"}, "method": {"name": "Boltzmann equation at a constant relaxation time, on r²SCAN's bands with spin–orbit coupling", "program": "VASP 6.6.1 and BoltzTraP2 26.3.1", "known_error": "In our tests on six undoped semimetals at 300 K, it had the wrong sign in four, and missed the measured coefficients by 9 to 177 μV/K. In later tests with our DFT code on ScAs and WSi₂, whose bands overlap by over 1 eV, it had the right signs, and missed their small coefficients by up to 7 μV/K. Our only test on a doped crystal whose bands overlap by over 0.1 eV in r²SCAN was Cu₃SbSe₄, which is really a semiconductor, and there it missed measured coefficients by up to 340 μV/K."}, "notes": ["The bands are VASP's, with its own PAW files, since our DFT code can't give spin–orbit coupling with the PAW files that we made to hold 4f in the core. So their gap without the coupling can differ from the ground state's.", "BoltzTraP2 interpolated the bands from 726 k-points that symmetry leaves distinct, and misses further points near the edges by about 4 meV.", "Each mass is that of one parabolic band with as many holes and the same conductivity or Seebeck coefficient. Those are of the holes alone, and count the undoped crystal's own among them.", "The values without an axis are for grains of all orientations side by side.", "While one sign of carrier conducts, the coefficient depends on how the relaxation time changes with energy, and not on its length. The second set of values has scattering in proportion to the density of states, which in doped crystals missed measurements by more, nearly always falling short, and sometimes had the wrong sign. Among undoped semimetals it had the measured sign in CoSi, NbP, NbAs, TaAs and ScAs, but on r²SCAN's bands not in Fe₂VAl.", "Doping only moves the Fermi level in the static crystal's bands, which is crude at 10²¹ per cm³. Phonon drag and polarons are left out, and whether the crystal can be so doped or so heated isn't calculated.", "The remaining notes are on the crystal's structure and ground state.", "Tb is calculated as trivalent, with its 4f electrons held in the core, so their moment and levels are left out. Its PAW file is pslibrary's, regenerated with an added f projector that was set by agreement with VASP.", "The ground state's values with spin–orbit coupling are our DFT code's without it, plus the changes that VASP finds in r²SCAN, since our DFT code can't add it with our PAW files that hold 4f electrons in the core."], "caution": "Some of these results are doubtful; see the notes after them.", "values": {"net_doping_per_cm3": [1e+18, 1e+19, 1e+20, 1e+21], "seebeck_coefficient_microvolt_per_K": {"300 K": [-14, -13, -5, 54], "600 K": [0, 0, 6, 46], "900 K": [0, 0, 3, 28]}, "seebeck_coefficient_with_scattering_by_density_of_states_microvolt_per_K": {"300 K": [-6, -6, -8, 13], "600 K": [-4, -4, -3, 3], "900 K": [-6, -6, -5, -2]}, "seebeck_coefficient_by_axis_microvolt_per_K": {"a": {"300 K": [-18, -17, -8, 58], "600 K": [-4, -3, 3, 50], "900 K": [-4, -3, 0, 32]}, "b": {"300 K": [3, 4, 12, 42], "600 K": [7, 8, 12, 35], "900 K": [1, 1, 3, 16]}, "c": {"300 K": [-25, -24, -17, 60], "600 K": [-2, -2, 4, 48], "900 K": [4, 4, 7, 31]}}, "conductivity_over_relaxation_time_1e18_per_ohm_m_s": {"300 K": [39, 39, 38, 55], "600 K": [50, 50, 50, 58], "900 K": [60, 60, 60, 64]}, "conductivity_over_relaxation_time_by_axis_1e18_per_ohm_m_s": {"a": {"300 K": [50, 50, 49, 71], "600 K": [67, 67, 67, 78], "900 K": [84, 84, 84, 89]}, "b": {"300 K": [32, 32, 32, 48], "600 K": [40, 40, 40, 47], "900 K": [45, 45, 45, 48]}, "c": {"300 K": [34, 34, 33, 44], "600 K": [44, 44, 44, 50], "900 K": [52, 52, 52, 56]}}, "undoped_seebeck_coefficient_microvolt_per_K": {"300 K": -14, "600 K": 0, "900 K": 0}, "undoped_seebeck_coefficient_with_scattering_by_density_of_states_microvolt_per_K": {"300 K": -6, "600 K": -4, "900 K": -6}, "undoped_seebeck_coefficient_by_axis_microvolt_per_K": {"a": {"300 K": -18, "600 K": -4, "900 K": -4}, "b": {"300 K": 3, "600 K": 7, "900 K": 1}, "c": {"300 K": -25, "600 K": -2, "900 K": 4}}, "undoped_conductivity_over_relaxation_time_1e18_per_ohm_m_s": {"300 K": 39, "600 K": 50, "900 K": 60}, "undoped_conductivity_over_relaxation_time_by_axis_1e18_per_ohm_m_s": {"a": {"300 K": 50, "600 K": 67, "900 K": 84}, "b": {"300 K": 32, "600 K": 40, "900 K": 45}, "c": {"300 K": 34, "600 K": 44, "900 K": 52}}, "undoped_carriers_of_each_sign_per_cm3": {"300 K": 2.4e+20, "600 K": 4.7e+20, "900 K": 7.8e+20}, "fermi_level_below_the_valence_band_top_eV": {"300 K": [0.08, 0.08, 0.09, 0.17], "600 K": [0.08, 0.08, 0.09, 0.16], "900 K": [0.08, 0.08, 0.09, 0.14]}, "conductivity_mass_in_electron_masses": {"300 K": [0.47, 0.47, 0.47, 0.56], "600 K": [0.59, 0.59, 0.6, 0.68], "900 K": [0.78, 0.78, 0.78, 0.87]}, "seebeck_mass_in_electron_masses": {"300 K": [2.0, 2.0, 2.1, 2.5], "600 K": [2.2, 2.2, 2.2, 2.1], "900 K": [2.0, 2.0, 2.0, 1.9]}, "highest_power_factor_over_relaxation_time_1e10_W_per_m_K2_s": {"300 K": 16, "600 K": 12, "900 K": 5.0}, "doping_at_that_power_factor_per_cm3": {"300 K": 1e+21, "600 K": 1e+21, "900 K": 1e+21}, "seebeck_coefficient_at_that_power_factor_microvolt_per_K": {"300 K": 54, "600 K": 46, "900 K": 28}, "overlap_of_these_bands_eV": 0.18}, "structure": {"cell": {"a": 3.476, "b": 16.056, "c": 9.501}, "sites": [["Tb", "4c", 0, 0.2438, 0.25], ["Tb", "8f", 0, 0.1066, 0.5606], ["W", "4c", 0, 0.054, 0.25], ["B", "4c", 0, 0.4575, 0.25], ["B", "8f", 0, 0.2726, 0.5333], ["B", "8f", 0, 0.3653, 0.6474], ["B", "8f", 0, 0.4797, 0.5925]], "relaxed_in": "r²SCAN", "starting_structure": "a calculated one from the Materials Project"}, "ground_state": {"method": "r²SCAN", "program": "our DFT code", "energy_above_hull_meV_per_atom": 0, "magnetic_order_without_4f_moments": "none"}, "notes_on_the_results": {"notes": ["The undoped crystal's own electrons and holes change the coefficient by 10 μV/K or more up to 10²¹ per cm³ at 300 K, up to 10²¹ at 600 K and up to 10²¹ at 900 K, and the second set's often at heavier doping and lower temperature too. Those values, of which some even have their sign reversed, hang on the overlap, and on giving electrons and holes the same relaxation time. r²SCAN can close a real gap. In our DFT code and without spin–orbit coupling, HSE06 gives these bands no gap.", "The bands have an overlap of 0.18 eV, against an overlap of 0.22 eV without spin–orbit coupling. A narrow gap or an overlap can change much with the method, and these results with it. The 4f electrons of Tb are held in the core. That leaves out their moments, which would scatter the carriers, and their levels, which may lie in the gap and trap them.", "Within 0.3 eV of their top, the valence bands have maxima at a point near k = (0, 0.85, 0.19) (2 valleys), at a point near k = (0.17, 0.52, 0) (4 valleys, 0.05 eV lower), at a point near k = (0.32, 0.01, 0) (2 valleys, 0.09 eV lower), at a point near k = (0.21, 0.01, 0.25) (4 valleys, 0.11 eV lower) and further off at other points. Here k is in the reciprocal axes of the conventional cell. Valleys with a barrier of under 15 meV between them count as one.", "If the real crystal has a gap, even HSE06 may leave it too narrow or closed, since the structure was relaxed without one, which can move the bonds that set it.", "The undoped values hang on the overlap, and the coefficient above all on the assumption that electrons and holes have the same relaxation time.", "The highest power factor is sought among the dopings of 10¹⁷ to 10²¹ per cm³ that give the coefficient the carriers' own sign, and leave the Fermi level within 0.5 eV of the overlap. At 300, 600 and 900 K it is still rising at one of those limits. At 300, 600 and 900 K its coefficient is under 100 μV/K in size, so the carriers' own conduction of heat would leave a poor thermoelectric."]}, "run_times": {"this_property": ["VASP, r²SCAN single point (22 atoms, 20 k-points, light settings): 2.9 min on 4 vCPUs (AMD EPYC).", "VASP, r²SCAN single point (22 atoms, 240 k-points): 4.2 min on 16 vCPUs (Intel Xeon).", "VASP, r²SCAN single point with band energies (22 atoms, 192 k-points, bands at 429 k-points): 21 min on 16 vCPUs (AMD EPYC).", "VASP, r²SCAN+SOC single point with band energies, 4 runs (22 atoms, 240 k-points): from 44 min (bands at 45 k-points) to 90 min (bands at 266 k-points) on 32 vCPUs, summing to 4.2 h.", "BoltzTraP2, band interpolation and Boltzmann transport (22 atoms, 10 bands, 726 irreducible k-points): 41 s on 4 vCPUs (AMD EPYC).", "BoltzTraP2, band interpolation and search for valleys (22 atoms, 10 bands, 726 irreducible k-points): 26 s on 4 vCPUs (AMD EPYC).", "Together these used 142 vCPU-hours."]}}